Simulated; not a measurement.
{"formula": "RbGd2CuSeS3", "space_group": "Cmcm", "property": "orbital make-up of the electronic states", "method": {"name": "r²SCAN, with Löwdin's projections of the states", "program": "our DFT code", "known_error": "In our tests on 61 crystals, our DFT code and VASP agreed within 0.05 eV on a centre and 1 point on a share nine times in ten, but another choice of orbitals often changes a share by 10 to 60% of itself, and typically moves a centre by 0.1 eV, or by 0.3 for an early metal's d and 0.7 for a metal's p."}, "notes": ["Our DFT code projects the states on free atoms' orbitals, made orthogonal by Löwdin's method, and our own script averages over energy, so counts and shares are approximate.", "A shell's centre is the mean energy of the middle 80% of its filled states, over all its element's atoms, and its marks are the means around their 10% and 90% points. Its count includes its share of the bonds, so a formally empty shell has one too.", "r²SCAN puts Gd's filled 4f states about 3 eV too high, and its empty ones too low.", "Energies are from the valence-band top, and states are counted down to −12 eV, or −17 for Rb 4p, Gd 5d, Se 4p and S 3p. A shell may have gaps between its marks, so its centre is a mean and needn't be a level. Weight in a distant band can pull a mark far out, and the centre too.", "The shares of the highest filled and the lowest empty state are means over any states that are degenerate with them. Those within 0.3 eV can differ, since a flatter band nearby can outweigh that state.", "The rest of the states lies in shells that aren't named, such as most elements' outer s, or in no orbital, as between the atoms. Most metals' empty p shells aren't projected on, so their neighbours' counts and shares take in part of that weight.", "The d shell of Gd is wide enough to take in part of the neighbours' states, so its weight in the filled states can be too high.", "These states are calculated without spin–orbit coupling, which would split Gd 4f, Rb 4p and Se 4p.", "The remaining notes are on the crystal's structure and ground state.", "r²SCAN can choose the wrong magnetic order, or give one to a crystal that really has none."], "structure": {"cell": {"a": 4.051, "b": 13.959, "c": 13.97}, "sites": [["Rb", "4c", 0, 0.1156, 0.25], ["Gd", "8f", 0, 0.366, 0.0576], ["Cu", "4c", 0, 0.8321, 0.25], ["Se", "4c", 0, 0.4308, 0.25], ["S", "4a", 0, 0, 0], ["S", "8f", 0, 0.257, 0.6091]], "relaxed_in": "r²SCAN", "starting_structure": "a calculated one from the Open Quantum Materials Database"}, "values": {"filled_shells": {"Rb 4p": {"electrons_per_atom": 6.0, "centre_eV": -10.81, "lower_mark_eV": -11.0, "upper_mark_eV": -10.7}, "Gd 5d": {"electrons_per_atom": 1.8, "centre_eV": null, "lower_mark_eV": null, "upper_mark_eV": -1.5}, "Gd 4f": {"electrons_per_atom": 7.1, "centre_eV": -5.15, "lower_mark_eV": -5.2, "upper_mark_eV": -5.0}, "Cu 3d": {"electrons_per_atom": 9.7, "centre_eV": -1.83, "lower_mark_eV": -3.4, "upper_mark_eV": -0.6}, "Se 4p": {"electrons_per_atom": 4.9, "centre_eV": -2.65, "lower_mark_eV": -4.3, "upper_mark_eV": -0.5}, "S 3p": {"electrons_per_atom": 4.8, "centre_eV": -2.98, "lower_mark_eV": -4.4, "upper_mark_eV": -1.4}}, "shares_within_0.3_eV_of_the_valence_band_top_percent": {"Cu 3d": 43, "Se 4p": 33, "S 3p": 15, "Gd 5d": 4, "Gd 4f": 2, "the rest": 3}, "shares_within_0.3_eV_of_the_conduction_band_bottom_percent": {"Gd 5d": 70, "Gd 4f": 13, "S 3p": 8, "Cu 3d": 1, "the rest": 8}, "shares_of_the_highest_filled_state_percent": {"Se 4p": 41, "Cu 3d": 40, "S 3p": 12, "Gd 4f": 3, "Gd 5d": 3, "the rest": 2}, "shares_of_the_lowest_empty_state_percent": {"Gd 5d": 74, "S 3p": 7, "Gd 4f": 4, "Cu 3d": 3, "Se 4p": 1, "the rest": 10}}, "ground_state": {"method": "r²SCAN", "program": "our DFT code", "energy_above_hull_meV_per_atom": 5, "magnetic_order": "antiferromagnetic"}, "notes_on_the_results": {"notes": ["Part of Gd 5d lies far down, among the s bands, which pull its lower mark down to −12.4 eV, and can pull its centre too, which comes out at −4.08 eV, so neither is given as a value.", "The highest energy at which Rb 4p holds most of the states is −10.67 eV, and the next band begins 5.35 eV above that.", "The remaining notes are on the crystal's structure and ground state.", "At its size, the gap in r²SCAN is typically 20 to 40% too narrow, by our tests, and can be under half the real one."]}, "run_times": {"this_property": ["Our DFT code, r²SCAN single point with density of states (16 atoms, 147 k-points, 784-point k-mesh for the density of states, spin-polarised): 8.2 min on 16 vCPUs (Intel Xeon)."]}}